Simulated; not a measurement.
{"reaction": "[Ge(OH)₃(H₂O)₂]⁺ + 2 H⁺ + 2 e⁻ ⇌ [Ge(OH)(H₂O)₂]⁺ + 2 H₂O", "what": "Reduction of Ge(IV) with only water's ligands, at a net charge of +1, to Ge(II), with a proton for each electron", "about": "An equilibrium in water at 25 °C and infinite dilution, of the sort that decides what wet etches, cleans and polishes dissolve and keep in solution. A complex here has one central atom, and is given in its lowest form found, with whatever number of bound waters that has. Ions and ligands are crossed to fill series, so many of these species would really precipitate, polymerise or react further, or form too slowly to be seen, and none of that is considered.", "series": ["Reduction of M(IV) with only water's ligands, at a net charge of +1, to M(II), with a proton for each electron", "Reduction of Ge(IV) with only water's ligands, at a net charge of q, to Ge(II), with a proton for each electron"], "method": {"solvent": "There are two models of the water, both inside a continuum. The fuller one gives each solute 12 explicit outer waters, beyond any that are bound to its centre. The other has no outer waters. The continuum has no hydrogen bonds, and hydrates small or highly charged ions too weakly, so without outer waters a reaction that neutralises charge is often too favourable by many powers of ten.", "structures": "The learned potential OrbMol-v2, with a cheap continuum and corrections from DFT, searched the number of bound waters, the donors, the protons' places, the shape and the conformation. The lowest forms were then relaxed in B3LYP-D4 by PySCF, in C-PCM water with SMD's radii, with def2-SVP on H to F, def2-TZVP on heavier atoms (less the main groups' f functions), and diffuse functions on N, chalcogens and halogens. They were ranked by their free energy in ωB97M-V, the main method, less 8 kJ/mol for each bound water, which is our estimate of its gain from outer waters. The lowest was given outer waters, as were any close second and any likely form with one or two more bound waters, which may last only among outer ones. The lowest of those was then taken, by that method and the potential's vibrations, or by DFT's own where those were in doubt. It's used in every method. The model with no outer waters uses the form from which that cluster was begun, which needn't be its own lowest. Except under its clusters, a species is described below as it is with no outer waters.", "outer_waters": "The learned potential searched about 250 arrangements of the outer waters on that form, and B3LYP-D4 relaxed the whole of the likeliest cluster in which the solute keeps its protons and ligands. Its vibrations are from one-sided differences of DFT's forces, less the potential's estimate of their anharmonic error. A solute X has the chemical potential of X(H₂O)₁₂, less that of (H₂O)₁₂ at a twelfth of the liquid's concentration. One minimum so stands for the liquid's many arrangements. Bound waters may come off as it relaxes, which leaves more than 12 outer ones, and those further ones are subtracted at water's own chemical potential. The solute's conformation isn't searched again among the waters, so it may keep an inner hydrogen bond that they would really open. A free ligand, or an ion with only water's ligands, usually has the mean of two or three independent searches. Any CCSD(T) value with outer waters is ωB97M-V's, plus what CCSD(T) changes in the reaction without them, in which each proton is for this counted as H₃O⁺ less H₂O. There is none if a species has another form among the waters.", "free_energies": "All methods share the terms for nuclear motion: a rigid rotor with B3LYP-D4's unscaled harmonic vibrations, from differences of its forces, with Grimme's free-rotor entropy for modes under about 100 cm⁻¹. Small imaginary wavenumbers, which waters' nearly free turns often give, count as real. The terms include the spin's multiplicity and the symmetry number, which for a complex and its clusters is that of its donors on the nearest ideal polyhedron, halved if it's chiral and its ligand isn't. A linear complex has the whole molecule's, if that is larger. Other forms, conformers and orbital degeneracy aren't counted. Solutes are at 1 mol/L, and water is the pure liquid.", "energies": "Final energies are single points by PySCF, in the def2-TZVPD basis with density fitting, in SMD's continuum of water at 25 °C, with SMD18's radii for Br and I and at least 2 Å for each metal. Elements past Kr have def2's scalar-relativistic core potentials, and there is no other relativity, no spin–orbit coupling and no counterpoise correction. The second continuum is C-PCM, with 1.2 times the van der Waals radii (1.32 Å for H, and at least 2.4 Å for metals) and no surface tensions. The values in a vacuum are on the same structures. There most ions with two or more negative charges don't bind their last electrons, which only the basis holds in. CCSD(T) is a composite estimate of its basis limit in a vacuum, with ωB97M-V's solvation energy added: Hartree–Fock in quadruple zeta, MP2's correlation extrapolated from triple and quadruple zeta (both by PySCF), and Psi4's DLPNO-CCSD(T) less its local MP2 in triple zeta, with its normal cut-offs, but for a tight one on pairs and looser ones on triples. The bases are jun-cc-pV(n+d)Z for H, B to F and Al to Cl, cc-pwCVnZ for the d block, and aug-cc-pwCVnZ less its highest diffuse shell for the heavier p block, with core potentials from Cu on. The d block's outer cores and the heavier p block's d shells are correlated, and other cores are frozen. On 14 small reactions of ours, the local approximation was 0.014 eV (0.6% of their mean size) from canonical CCSD(T) on average, and at most 0.04 eV (3%), and bound every complex a little too weakly.", "water": "With outer waters, a water molecule's chemical potential is the step from (H₂O)₁₂ to (H₂O)₁₃, by the means of about 16 searches of each. Without them, it's that of one molecule in the continuum, at 55.34 mol/L.", "electrons": "The electron is at the standard hydrogen electrode, with H₂ gas at 1 bar calculated in the same method.", "properties": "Charges, spins and Wiberg's bond orders are of ωB97M-V's orbitals in SMD, in intrinsic atomic orbitals that are built on the free atoms' Hartree–Fock orbitals. The frontier levels are that calculation's too, where the lowest empty one is often a diffuse state, and the dipole is about the centre of mass.", "tests": "Of 464 species that were searched again with twice the starts, 13 came out over 14 kJ/mol lower with outer waters, which is 2.5 powers of ten in a constant, and 13 as much higher. The largest fall was 25 kJ/mol. Of 925 searches of outer waters on ions that had several, 1 ended over 25 kJ/mol above their middle one, or the lower of two. Such a stray is left out, but wouldn't be noticed in a complex with a ligand, which nearly always has only one. In 189 reactions with no outer waters, ωB97M-V/def2-QZVPPD was 2.9 kJ/mol from the main method on average (4.2% of their free energies' mean size). In 189 reactions with no outer waters, ωB97M-V by Psi4 was 0.9 kJ/mol from the main method on average (1.3% of their free energies' mean size).", "runs": "The runs below include those on rival forms, whose warnings needn't apply to the forms that are used."}, "results": [{"model": "with 12 outer waters", "equation": "[Ge(OH)₃(H₂O)₂]⁺ + 2 H⁺ + 2 e⁻ ⇌ [Ge(OH)(H₂O)₂]⁺ + 2 H₂O", "known_error": "Against 76 potentials that were measured, or follow from measured constants, ωB97M-V's values with 12 outer waters were 0.20 V off on average (34% of their mean size), with a mean error of +0.12. The other methods' average misses were: PBE0-D3(BJ) 0.19, r²SCAN-D4 0.31, CCSD(T) 0.08 (on 12). Between like-charged cases that differ only in the ion or the ligand, the 104 changes were off by 35% of their measured mean size, and 96% of the 83 of 0.2 V or more had the right sign. Within one oxidation state, the 46 changes were off by 14% of their measured mean size, and 100% of the 35 of 0.2 V or more had the right sign. The check of ωB97M-V, whose marks were 0.3 V, 50% and 85%, was passed. For the 6 with this case's charges, the mean error was +0.16, with a standard deviation of 0.28. For the 47 with only water's ligands, the mean error was +0.14, with a standard deviation of 0.27. Too few have this ion to give an error for those.", "scatter": "Independent searches of one solute's outer waters scatter by about 6 kJ/mol, which here is a standard deviation of about 0.03 in the value.", "standard potential against the hydrogen electrode, in V": {"ωB97M-V": -0.22, "PBE0-D3(BJ)": -0.22, "r²SCAN-D4": -0.34}, "agreement": "The 3 methods agree in sign, and span 0.12, or 55% of ωB97M-V's value. They share the structures and the model of the water, whose errors aren't in that spread."}, {"model": "with no outer waters", "equation": "[Ge(OH)₃(H₂O)₂]⁺ + 2 H⁺ + 2 e⁻ ⇌ [Ge(OH)(H₂O)₃]⁺ + H₂O", "known_error": "Against 76 potentials that were measured, or follow from measured constants, ωB97M-V's values with no outer waters were 0.47 V off on average (83% of their mean size), with a mean error of +0.43. The other methods' average misses were: PBE0-D3(BJ) 0.36, r²SCAN-D4 0.27, LC-ωPBE-D3(BJ) 0.44, CCSD(T) 0.29 (on 12). Between like-charged cases that differ only in the ion or the ligand, the 104 changes were off by 29% of their measured mean size, and 99% of the 83 of 0.2 V or more had the right sign. Within one oxidation state, the 46 changes were off by 18% of their measured mean size, and 100% of the 35 of 0.2 V or more had the right sign. The check of ωB97M-V, whose marks were 0.3 V, 50% and 85%, was missed. For the 6 with this case's charges, the mean error was +0.26, with a standard deviation of 0.21. For the 47 with only water's ligands, the mean error was +0.43, with a standard deviation of 0.37. Too few have this ion to give an error for those.", "standard potential against the hydrogen electrode, in V": {"ωB97M-V": -0.1, "PBE0-D3(BJ)": -0.11, "r²SCAN-D4": -0.24, "LC-ωPBE-D3(BJ)": -0.24, "CCSD(T)": -0.06}, "agreement": "The 5 methods agree in sign, and span 0.18, or 180% of ωB97M-V's value. They share the structures and the model of the water, whose errors aren't in that spread.", "in_another_continuum": {"ωB97M-V in C-PCM": -0.04}}], "change_per_unit_of_pH_V": -0.059, "free_energy's_parts_kJ_per_mol, with H₂ as the reductant": {"ωB97M-V energy in a vacuum": 0.4, "ωB97M-V SMD solvation": 15.3, "B3LYP-D4 nuclear motion, with spin and symmetry": 3.3, "total with no outer waters": 18.9, "ωB97M-V change to the model with outer waters": 24.5, "total with 12 outer waters": 43.4}, "species": [{"species": "[Ge(OH)₃(H₂O)₂]⁺", "spin": "singlet", "coordination_number": 5, "shape": "trigonal bipyramidal", "opposite_each_other": ["H₂O and H₂O"], "bonds_to_the_centre": [{"donor": "OH", "B3LYP-D4_lengths_Å": [1.769, 1.771, 1.772], "ωB97M-V_bond_orders": [0.79, 0.79, 0.78]}, {"donor": "H₂O", "B3LYP-D4_lengths_Å": [2.023, 2.044], "ωB97M-V_bond_orders": [0.39, 0.38]}], "ωB97M-V_charges_e": {"Ge": 1.78, "OH, on average": -0.44, "H₂O, on average": 0.26}, "most_positive_proton": {"on": "O", "ωB97M-V_charge_e": 0.46, "B3LYP-D4_bond_length_Å": 0.975}, "ωB97M-V_levels_eV": {"highest filled": -11.802, "lowest empty": 0.282}, "ωB97M-V_dipole_D": 2.93, "ωB97M-V_SMD_solvation_energy_kJ_per_mol": -369.7, "CCSD_T1_diagnostic": 0.012, "B3LYP-D4_zero_point_energy_kJ_per_mol": 241.9, "symmetry_number": 6, "searched": {"relaxations by the learned potential": 264, "constitutions ranked by DFT": 7, "forms that DFT began to relax": 6}, "other_forms": [{"form": "[Ge(OH)₃(H₂O)₃]⁺", "spin": "singlet", "shape": "octahedral", "donors": {"OH": 3, "H₂O": 3}, "free_energy_above_it_with_no_outer_waters_kJ_per_mol": {"ωB97M-V": 19.2, "PBE0-D3(BJ)": 23.7, "r²SCAN-D4": 16.2, "LC-ωPBE-D3(BJ)": 25.3}}], "B3LYP-D4_harmonic_wavenumbers_cm⁻¹": "134 151 164 193 221 227 237 242 249 258 278 290 356 392 509 524 664 716 721 762 778 948 977 990 1587 1600 3698 3700 3769 3771 3777 3778 3781", "B3LYP-D4_atoms_Å": "Ge 0.000 0.000 0.000; O -0.033 0.118 -1.765; O -1.486 -0.395 0.879; O -0.228 2.022 0.193; O 1.519 0.217 0.886; O 0.209 -1.995 -0.257; H 0.983 -2.293 -0.770; H -1.087 2.395 -0.078; H -0.025 2.390 1.073; H 0.078 1.031 -2.078; H -1.890 0.385 1.293; H 0.174 -2.542 0.550; H 1.971 -0.627 1.050", "forms_compared_with_outer_waters": {"about": "Each is from its own search, and as DFT left it. Their free energies are by ωB97M-V and the learned potential's vibrations, and are unsure by about 10 kJ/mol. ", "forms": [{"form": "[Ge(OH)₃(H₂O)₂]⁺", "spin": "singlet", "shape": "trigonal bipyramidal", "donors": {"OH": 3, "H₂O": 2}, "free_energy_kJ_per_mol": 0}, {"form": "[Ge(OH)₃(H₂O)₃]⁺", "spin": "singlet", "shape": "octahedral", "donors": {"OH": 3, "H₂O": 3}, "free_energy_kJ_per_mol": 14}]}, "its_clusters_with_outer_waters": [{"hydrogen_bonds_given_to_the_outer_waters": 7, "hydrogen_bonds_taken_from_them": 4, "ωB97M-V_charge_on_them_e": 0.44, "B3LYP-D4_bonds_to_the_centre_Å": {"OH": [1.775, 1.783, 1.791], "H₂O": [1.944, 2.064]}, "ωB97M-V_chemical_potential_less_that_with_no_outer_waters_kJ_per_mol": -30.3}, {"hydrogen_bonds_given_to_the_outer_waters": 7, "hydrogen_bonds_taken_from_them": 5, "ωB97M-V_charge_on_them_e": 0.39, "B3LYP-D4_bonds_to_the_centre_Å": {"OH": [1.778, 1.786, 1.797], "H₂O": [1.974, 1.996]}, "ωB97M-V_chemical_potential_less_that_with_no_outer_waters_kJ_per_mol": -39.7}], "the_first_cluster's_B3LYP-D4_atoms_Å": "Ge 0.000 0.000 0.000; O 0.311 -0.387 -1.721; O -1.662 -0.230 0.602; O -0.464 1.948 -0.501; O 1.283 0.694 1.012; O 0.395 -1.832 0.514; H 1.337 -2.154 0.311; H -0.753 2.010 -1.456; H 0.311 2.569 -0.370; H -0.064 0.282 -2.339; H -2.165 0.616 0.720; H -0.242 -2.528 0.101; H 1.917 0.041 1.418; O -1.181 -3.563 -0.528; H -1.893 -3.027 -0.941; H -0.697 -4.019 -1.259; O 1.693 -3.414 -4.170; H 2.076 -2.677 -3.632; H 1.109 -2.981 -4.811; O 2.362 -5.329 -0.470; H 1.626 -5.263 -1.126; H 1.973 -5.765 0.303; O 0.378 -4.904 -2.336; H -0.005 -5.678 -2.776; H 0.816 -4.371 -3.053; O 2.801 -2.679 -0.028; H 2.916 -2.294 -0.930; H 2.704 -3.659 -0.153; O -3.102 -1.653 -1.245; H -2.666 -1.123 -0.531; H -3.965 -1.911 -0.886; O -2.966 2.155 0.939; H -2.271 2.591 0.413; H -3.775 2.260 0.415; O -3.380 0.187 -3.284; H -3.328 -0.481 -2.556; H -4.189 0.690 -3.108; O 3.180 -0.920 2.052; H 3.180 -1.651 1.393; H 2.934 -1.337 2.892; O 1.724 3.268 0.212; H 1.888 2.384 0.613; H 2.406 3.374 -0.468; O -1.108 1.587 -3.029; H -0.922 2.141 -3.802; H -1.986 1.140 -3.183; O 2.654 -1.481 -2.483; H 3.287 -0.815 -2.790; H 1.829 -0.988 -2.233"}, {"species": "[Ge(OH)(H₂O)₃]⁺", "spin": "singlet", "coordination_number": 4, "shape": "seesaw", "opposite_each_other": ["H₂O and H₂O"], "bonds_to_the_centre": [{"donor": "OH", "B3LYP-D4_lengths_Å": [1.835], "ωB97M-V_bond_orders": [0.82]}, {"donor": "H₂O", "B3LYP-D4_lengths_Å": [2.168, 2.27, 2.41], "ωB97M-V_bond_orders": [0.38, 0.32, 0.24]}], "ωB97M-V_charges_e": {"Ge": 0.95, "OH": -0.49, "H₂O, on average": 0.18}, "most_positive_proton": {"on": "O", "ωB97M-V_charge_e": 0.444, "B3LYP-D4_bond_length_Å": 0.974}, "ωB97M-V_levels_eV": {"highest filled": -9.75, "lowest empty": 0.755}, "ωB97M-V_dipole_D": 8.3, "ωB97M-V_SMD_solvation_energy_kJ_per_mol": -323.6, "CCSD_T1_diagnostic": 0.0127, "B3LYP-D4_zero_point_energy_kJ_per_mol": 223.6, "symmetry_number": 1, "searched": {"relaxations by the learned potential": 264, "constitutions ranked by DFT": 8, "forms that DFT began to relax": 6}, "other_forms": [{"form": "[Ge(OH)(H₂O)₂]⁺", "spin": "singlet", "shape": "trigonal pyramidal", "donors": {"OH": 1, "H₂O": 2}, "free_energy_above_it_with_no_outer_waters_kJ_per_mol": {"ωB97M-V": -7.7, "PBE0-D3(BJ)": -7.7, "r²SCAN-D4": -4.6, "LC-ωPBE-D3(BJ)": -12.3}}], "B3LYP-D4_harmonic_wavenumbers_cm⁻¹": "83i 64 88 99 124 140 151 189 214 218 262 278 371 425 459 483 582 594 646 824 1573 1574 1576 3703 3726 3739 3784 3788 3807 3819", "B3LYP-D4_atoms_Å": "Ge 0.000 0.000 0.000; O 1.741 0.278 -0.508; O -0.387 -0.347 -2.354; O -0.504 2.037 -0.548; O 0.765 0.901 1.938; H 1.891 0.017 -1.431; H -1.236 -0.794 -2.512; H -0.440 0.481 -2.862; H -1.320 2.376 -0.138; H 0.192 2.688 -0.341; H 1.363 1.663 1.841; H 0.060 1.196 2.540", "its_clusters_with_outer_waters": [{"its_form_in_this_cluster": {"form": "[Ge(OH)(H₂O)₂]⁺", "spin": "singlet", "shape": "trigonal pyramidal", "donors": {"OH": 1, "H₂O": 2}}, "hydrogen_bonds_given_to_the_outer_waters": 5, "hydrogen_bonds_taken_from_them": 2, "ωB97M-V_charge_on_them_e": 0.37, "B3LYP-D4_bonds_to_the_centre_Å": {"OH": [1.861], "H₂O": [2.046, 2.081]}, "ωB97M-V_chemical_potential_less_that_with_no_outer_waters_kJ_per_mol": -20.4}, {"its_form_in_this_cluster": {"form": "[Ge(OH)(H₂O)₂]⁺", "spin": "singlet", "shape": "trigonal pyramidal", "donors": {"OH": 1, "H₂O": 2}}, "hydrogen_bonds_given_to_the_outer_waters": 5, "hydrogen_bonds_taken_from_them": 1, "ωB97M-V_charge_on_them_e": 0.42, "B3LYP-D4_bonds_to_the_centre_Å": {"OH": [1.844], "H₂O": [2.026, 2.056]}, "ωB97M-V_chemical_potential_less_that_with_no_outer_waters_kJ_per_mol": -18.7}], "the_first_cluster's_B3LYP-D4_atoms_Å": "Ge 0.000 0.000 0.000; O 1.839 -0.036 -0.281; O -0.106 0.381 -2.814; O -0.150 2.026 -0.243; O 0.456 0.338 2.002; H 2.103 -0.177 -1.221; H -0.971 0.811 -2.883; H 0.543 1.095 -2.993; H -0.676 2.493 0.486; H 0.710 2.530 -0.362; H 1.071 1.113 2.200; H -0.340 0.530 2.565; O 3.732 1.629 0.721; H 4.450 1.095 1.123; H 3.077 0.974 0.367; O -1.420 3.310 1.659; H -1.443 2.703 2.433; H -0.678 3.930 1.822; O 5.038 -1.777 -1.592; H 5.847 -1.267 -1.432; H 4.600 -1.850 -0.704; O 2.086 3.418 -0.712; H 2.160 3.093 -1.643; H 2.819 2.977 -0.238; O 0.826 2.079 5.161; H 1.205 1.364 5.693; H 1.402 2.142 4.366; O 2.019 2.370 2.669; H 1.650 3.227 2.354; H 2.765 2.169 2.047; O 5.509 -0.087 2.027; H 6.430 -0.235 1.761; H 5.539 0.034 2.990; O 3.667 -1.850 0.789; H 4.264 -1.285 1.322; H 2.943 -1.247 0.499; O 2.093 2.147 -3.133; H 2.338 2.537 -3.986; H 2.613 1.311 -3.058; O 3.034 -0.384 -2.768; H 2.618 -0.982 -3.408; H 3.828 -0.869 -2.420; O -1.356 1.389 3.681; H -2.109 1.016 4.165; H -0.665 1.614 4.356; O 0.992 4.709 1.563; H 1.337 5.580 1.812; H 1.338 4.528 0.664"}], "run_times": ["a search by a learned potential (OrbMol-v2, with a cheap continuum), with single points by B3LYP-D4 in C-PCM water in PySCF, 3 runs (3 to 16 atoms): 18 to 116 s each on 8 vCPUs (AMD EPYC, Intel Xeon).", "relaxation of the likeliest forms by B3LYP-D4 in C-PCM water, in PySCF, 3 runs (12 to 16 atoms): 53 to 322 s each on 8 vCPUs (AMD EPYC, Intel Xeon).", "a search by a learned potential (OrbMol-v2, with a cheap continuum), with single points and forces by B3LYP-D4 in C-PCM water in PySCF, 2 runs (15 to 16 atoms): 71 to 108 s each on 8 vCPUs (AMD EPYC).", "relaxation of the likeliest forms by B3LYP-D4 in C-PCM water, in PySCF (3 atoms): 17 s on 4 vCPUs (AMD EPYC).", "vibrations by B3LYP-D4 in C-PCM water, in PySCF, 5 runs (2 to 13 atoms): 5 to 431 s each on 4 vCPUs (AMD EPYC).", "def2-TZVPD single points in PySCF, in four functionals in SMD water, and in ωB97M-V also in C-PCM and a vacuum, 10 runs (2 to 16 atoms): 5 to 245 s each on 4 vCPUs (AMD EPYC, Intel Xeon).", "vibrations by B3LYP-D4 in C-PCM water, in PySCF (16 atoms): 194 s on 16 vCPUs (AMD EPYC).", "a search of outer waters by a learned potential (OrbMol-v2, with a cheap continuum), 8 runs (45 to 52 atoms): 495 to 1,060 s each on 32 vCPUs (AMD EPYC, Intel Xeon).", "relaxation with outer waters by B3LYP-D4 in C-PCM water, in PySCF, 8 runs (45 to 52 atoms): 530 to 1,389 s each on 16 vCPUs (AMD EPYC, Intel Xeon).", "def2-TZVPD single points in PySCF, in three functionals in SMD water, 8 runs (45 to 52 atoms): 677 to 1,070 s each on 16 vCPUs (AMD EPYC, Intel Xeon).", "vibrations with outer waters by B3LYP-D4 in C-PCM water, in PySCF, 8 runs (48 to 49 atoms): 996 to 1,384 s each on 32 vCPUs (AMD EPYC, Intel Xeon).", "relaxation by B3LYP-D4 in C-PCM water, in PySCF (2 atoms): 17 s on 4 vCPUs (AMD EPYC)."]}